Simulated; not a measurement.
{"formula": "C30H38N6O4", "space_group": "P-1", "property": "orbital make-up of the electronic states", "method": {"name": "r²SCAN+rVV10, with Löwdin's projections of the states", "program": "our DFT code", "known_error": "In our tests on 61 crystals, our DFT code and VASP agreed within 0.05 eV on a centre and 1 point on a share nine times in ten, but another choice of orbitals often changes a share by 10 to 60% of itself, and typically moves a centre by 0.1 eV, or by 0.3 for an early metal's d and 0.7 for a metal's p."}, "notes": ["Our DFT code projects the states on free atoms' orbitals, made orthogonal by Löwdin's method, and our own script averages over energy, so counts and shares are approximate.", "A shell's centre is the mean energy of the middle 80% of its filled states, over all its element's atoms, and its marks are the means around their 10% and 90% points. Its count includes its share of the bonds, so a formally empty shell has one too.", "Energies are from the valence-band top, and states are counted down to −12 eV. A shell may have gaps between its marks, so its centre is a mean and needn't be a level. Weight in a distant band can pull a mark far out, and the centre too.", "The shares of the highest filled and the lowest empty state are means over any states that are degenerate with them. Those within 0.3 eV can differ, since a flatter band nearby can outweigh that state.", "The rest of the states lies in shells that aren't named, such as most elements' outer s, or in no orbital, as between the atoms.", "The remaining notes are on the crystal's structure and ground state.", "In a crystal of molecules, the gap in r²SCAN+rVV10 was typically 35 to 45% narrower than by G₀W₀ in our tests."], "caution": "Some of these results are doubtful; see the notes after them.", "structure": {"cell": {"a": 5.171, "b": 7.615, "c": 18.073, "alpha": 84.64, "beta": 80.13, "gamma": 71.51}, "sites": [["C", "2i", 0.0369, 0.2159, 0.0579], ["C", "2i", 0.0456, 1.0168, 0.346], ["C", "2i", 0.0671, 0.0663, 0.4824], ["C", "2i", 0.1782, 0.1746, 0.1276], ["C", "2i", 0.2312, 0.6247, 0.9332], ["C", "2i", 0.2485, 0.8321, 0.3241], ["C", "2i", 0.2537, 0.2279, 0.3939], ["C", "2i", 0.2784, 0.2721, 0.4636], ["C", "2i", 0.3401, 0.4205, 0.6669], ["C", "2i", 0.3654, 0.5923, 0.2438], ["C", "2i", 0.3663, 0.5801, 0.004], ["C", "2i", 0.3819, 0.0095, 0.8212], ["C", "2i", 0.3985, 0.501, 0.7253], ["C", "2i", 0.4448, 1.0152, 0.1173], ["C", "2i", 0.4812, 0.7484, 0.3581], ["H", "2i", -0.0421, 0.8873, 0.7029], ["H", "2i", 0.0037, 0.9093, 0.9558], ["H", "2i", 0.0383, 0.1419, 0.1756], ["H", "2i", 0.0498, 0.1727, 0.7858], ["H", "2i", 0.1774, 0.2477, 0.0096], ["H", "2i", 0.1601, -0.0029, 0.6381], ["H", "2i", 0.1924, 0.5008, 0.9171], ["H", "2i", 0.1569, 0.4869, 0.6409], ["H", "2i", 0.2202, 0.2986, 0.1417], ["H", "2i", 0.2206, 0.5494, 0.0511], ["H", "2i", 0.268, 0.6331, 0.7468], ["H", "2i", 0.3222, 0.2715, 0.3376], ["H", "2i", 0.3098, 0.5358, 0.1979], ["H", "2i", 0.374, 0.6592, 0.8862], ["H", "2i", 0.4049, 0.8839, 0.113], ["H", "2i", 0.3715, 0.3712, 0.477], ["H", "2i", 0.4069, 0.704, 0.0192], ["H", "2i", 0.4254, -0.0344, 0.9357], ["H", "2i", 0.4736, 0.1849, 0.5974], ["O", "2i", 0.1648, 0.1595, 0.8283], ["O", "2i", 0.433, 0.9009, 0.7712], ["N", "2i", 0.1157, 0.0985, 0.406], ["N", "2i", 0.1623, 0.1719, 0.5182], ["N", "2i", 0.1926, 0.7552, 0.2675]], "relaxed_in": "r²SCAN+rVV10", "starting_structure": "a measured one from the Crystallography Open Database"}, "values": {"filled_shells": {"C 2p": {"electrons_per_atom": 2.8, "centre_eV": -5.43, "lower_mark_eV": -9.7, "upper_mark_eV": -2.0}, "H 1s": {"electrons_per_atom": 0.7, "centre_eV": -5.9, "lower_mark_eV": -10.2, "upper_mark_eV": -2.9}, "O 2p": {"electrons_per_atom": 4.6, "centre_eV": -4.39, "lower_mark_eV": -8.5, "upper_mark_eV": -1.5}, "N 2p": {"electrons_per_atom": 3.4, "centre_eV": -4.68, "lower_mark_eV": -10.2, "upper_mark_eV": -1.6}}, "shares_within_0.3_eV_of_the_valence_band_top_percent": {"C 2p": 81, "N 2p": 17, "the rest": 1}, "shares_within_0.3_eV_of_the_conduction_band_bottom_percent": {"C 2p": 68, "N 2p": 24, "H 1s": 2, "the rest": 5}, "shares_of_the_highest_filled_state_percent": {"C 2p": 82, "N 2p": 17, "the rest": 1}, "shares_of_the_lowest_empty_state_percent": {"C 2p": 68, "N 2p": 24, "H 1s": 3, "the rest": 5}}, "ground_state": {"method": "r²SCAN+rVV10", "program": "our DFT code", "energy_above_hull_meV_per_atom": 148, "magnetic_order": "none"}, "notes_on_the_results": {"notes": ["What a shell has below the lowest energy that is counted, as in the 2s bands of N, O and F, is left out, so its count can be short. That limit may run through a band here, so the marks and centres of H 1s and N 2p may depend on it.", "The remaining notes are on the crystal's structure and ground state.", "Its volume ends 8% smaller than in the measured structure from which it began. The calculation leaves out thermal and zero-point expansion."]}, "run_times": {"this_property": ["Our DFT code, r²SCAN+rVV10 single point with density of states (78 atoms, 60 k-points, 384-point k-mesh for the density of states): 7.0 min on 16 vCPUs (Intel Xeon)."]}}